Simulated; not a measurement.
{"formula": "BaCaPuO6", "space_group": "P-31c", "property": "effective masses", "method": {"name": "r²SCAN without spin–orbit coupling or phonons, as the bare bands' conductivity masses, averaged over each edge's carriers at 300 K", "program": "The DFT code and BoltzTraP2 26.3.1"}, "notes": ["A carrier's mass is the harmonic mean over directions.", "The distance to the next band is the least at one k-point, among the states within 0.1 eV of the edge.", "A density-of-states mass gives the effective density of states at 300 K, and can lie under the conductivity mass where a band isn't parabolic.", "Values are capped at 50 mₑ. A heavier mass is only rough, and the interpolation's noise can make it far too light.", "In reality an actinide's 5f bands are much changed by spin–orbit coupling and by correlation, which are left out, so the figures for any edge that is made of them are only a rough guide.", "The remaining notes are on the crystal's structure and ground state.", "The ground state's two gaps alone don't show whether spin–orbit coupling has inverted the bands.", "Where empty 5f levels set the gap, that in r²SCAN can be far narrower than a hybrid functional's, and we haven't tested it against measurement.", "With spin–orbit coupling a gap in r²SCAN is usually too narrow, unless the bands are inverted, so it needn't be nearer the real one than the gap without."], "caution": "Some of these results are doubtful; see the notes after them.", "structure": {"cell": {"a": 5.849, "c": 10.645}, "sites": [["Ba", "2b", 0, 0, 0], ["Ca", "2c", "1/3", "2/3", 0.25], ["Pu", "2d", "2/3", "1/3", 0.25], ["O", "12i", 0.0455, 0.3978, 0.6481]], "relaxed_in": "r²SCAN", "starting_structure": "a calculated one from the Alexandria database"}, "values": {"electron_mass_mₑ": "over 50", "electron_masses_by_direction_mₑ": {"in the ab plane": "over 50", "along c": "over 50"}, "electron_density_of_states_mass_mₑ": 36, "effective_density_of_conduction_states_at_300_K_per_cm3": 5.5e+21, "conduction_bottom_at": "Γ", "distance_to_the_next_conduction_band_eV": 0.0, "hole_mass_mₑ": 7.9, "hole_masses_by_direction_mₑ": {"in the ab plane": 35, "along c": 3.1}, "hole_density_of_states_mass_mₑ": 10, "effective_density_of_valence_states_at_300_K_per_cm3": 8e+20, "valence_top_at": "Γ", "distance_to_the_next_valence_band_eV": 0.0}, "ground_state": {"method": "r²SCAN", "program": "dft", "energy_above_hull_meV_per_atom": 141, "magnetic_order": "none"}, "notes_on_the_results": {"notes": ["Electrons, whose edge lies at Γ: 600 mₑ in the ab plane and 200 along c, with a harmonic mean of 360. Their density-of-states mass, with all bands and valleys, is 36.4 mₑ. At the edge's own wavevector, the next band lies 0.04 eV higher. Among the states within 0.1 eV of the edge, that vertical distance falls to zero.", "The gap of these bands, 0.74 eV, is well under HSE06's with spin–orbit coupling, 2.03, so their edges may be other states than the real ones, or have other shapes."], "on_the_method": {"known_error": "We have no test on bands as narrow as its electrons' and holes', whose masses depend strongly on the functional, and whose real carriers often hop as small polarons."}}, "run_times": {"this_property": ["r²SCAN single point with band energies, 5 runs (18 atoms, 75 k-points): from 6 s (bands at 66 k-points) to 34 s (bands at 320 k-points) on 16 vCPUs, summing to 1.7 min.", "BoltzTraP2, band interpolation and Boltzmann transport (18 atoms, 10 bands, 212 irreducible k-points): 4 s on 4 vCPUs (AMD EPYC).", "Together these used 27 vCPU-minutes."]}}